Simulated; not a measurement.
{"formula": "NaY(CO3)2", "space_group": "C2/c", "property": "spin–orbit splittings at the band edges", "method": {"name": "r²SCAN with spin–orbit coupling", "program": "dft", "known_error": "In our tests on 11 semiconductors with no atom heavier than tellurium, r²SCAN's split-off energies were typically 5% under the measured ones (in Carrier and Wei, arXiv:cond-mat/0403409), while its gaps are usually too narrow, and its spin splittings have had only one test against measurement (Sakano et al., arXiv:1205.3005)."}, "notes": ["The bands, and so the gap, were made self-consistent with spin–orbit coupling, with no atom moved.", "The crystal has an inversion, which with time reversal keeps every level twofold, so no band's spins are split.", "Coordinates of k are in the reciprocal axes of the conventional cell.", "The remaining notes are on the crystal's structure and ground state.", "The gap in r²SCAN is typically 20 to 30% too narrow, by our tests."], "structure": {"cell": {"a": 7.419, "b": 10.017, "c": 6.859, "beta": 106.3}, "sites": [["Na", "4e", 0, 0.101, 0.25], ["Y", "4e", 0, 0.5795, 0.25], ["C", "8f", 0.2304, 0.3553, 0.2443], ["O", "8f", 0.0859, 0.3881, 0.0934], ["O", "8f", 0.1991, 0.0524, 0.6291], ["O", "8f", 0.2142, 0.2651, 0.7383]], "relaxed_in": "r²SCAN", "starting_structure": "a calculated one from the Alexandria database"}, "values": {"r²SCAN_gap_without_the_coupling_eV": 4.78, "r²SCAN_gap_with_the_coupling_eV": 4.78, "valence_top_at": "zone-boundary point k = (0, 1, 0)", "conduction_bottom_at": "zone-boundary point k = (0, 1, 0)", "valence_spin_splitting_meV": 0, "valence_spin_splitting_coefficient_α_eV_Å": 0, "conduction_spin_splitting_meV": 0, "conduction_spin_splitting_coefficient_α_eV_Å": 0}, "ground_state": {"method": "r²SCAN", "program": "dft", "energy_above_hull_meV_per_atom": 8, "magnetic_order": "none"}, "notes_on_the_results": {"notes": ["Without the coupling, neither edge is a threefold level that lies clear of the other bands, so no split-off energy is given."]}, "run_times": {"this_property": ["r²SCAN+SOC single point with band energies (20 atoms, 45 k-points, with a search for the band edges over many further k-points): 16 s on 16 vCPUs (Intel Xeon)."]}}